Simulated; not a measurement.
{"material": "amorphous Co₈₅B₁₀Ga₅", "nominal_atomic_percent": {"B": 10.0, "Co": 85.0, "Ga": 5.0}, "how_its_cells_were_made": "The learned potential PET-OMat-S 1.0 cooled 4 melts of about 100 atoms (starting temperature 2500 to 2700 K) at 70 to 220 K/ps, with its pressure corrected to DFT's, to 45% of their starting temperature, and then to 300 K in a few ps. VASP, in r²SCAN at one k-point, with collinear spin from a ferromagnetic start, then relaxed each glass's atoms and volume at 0 K. So fast a quench leaves more disorder than a real glass has, and the composition may really crystallise or unmix.", "cell": "Number 4 of 4. One cell's values scatter about the glass's.", "atoms_in_the_cell": {"B": 10, "Co": 85, "Ga": 5}, "structure": {"method": "A learned potential's quench, relaxed in r²SCAN by VASP.", "cubic_cell_side_angstrom": 10.181, "positions_angstrom": {"B": [[6.21, 7.93, 10.07], [3.41, 9.21, 4.45], [8.08, 1.56, 4.26], [4.42, 5.33, 5.7], [3.59, 3.98, 0.82], [4.26, 7.56, 7.9], [9.37, 9.54, 7.62], [4.56, 0.42, 7.37], [0.93, 6.79, 9.47], [9.63, 9.0, 3.55]], "Co": [[1.48, 3.21, 0.61], [10.15, 7.1, 2.54], [1.17, 4.24, 5.62], [4.25, 0.89, 5.39], [9.37, 5.8, 8.73], [7.68, 0.16, 8.3], [6.36, 0.51, 6.37], [1.64, 8.91, 3.33], [9.27, 3.07, 4.76], [3.42, 9.79, 8.85], [3.14, 4.78, 4.19], [5.07, 2.45, 7.19], [0.02, 9.46, 1.68], [3.29, 3.87, 6.65], [7.83, 9.73, 4.33], [7.7, 5.72, 2.71], [9.19, 3.93, 7.06], [5.84, 7.17, 1.94], [2.73, 2.46, 4.87], [4.97, 3.27, 4.78], [5.29, 4.17, 2.24], [8.11, 8.19, 2.34], [7.39, 4.66, 8.86], [7.42, 2.5, 7.92], [1.94, 0.27, 5.13], [6.04, 4.67, 6.76], [1.42, 5.31, 8.07], [3.77, 1.63, 0.52], [5.2, 5.41, 0.25], [9.46, 3.41, 9.54], [6.19, 9.53, 2.54], [5.66, 5.47, 4.1], [9.77, 1.35, 8.34], [7.9, 6.36, 6.94], [7.59, 8.64, 6.44], [7.49, 6.45, 0.37], [2.83, 1.53, 7.28], [1.82, 7.46, 1.09], [5.83, 1.81, 1.64], [8.98, 7.33, 4.61], [9.33, 2.99, 2.07], [2.34, 7.72, 8.4], [5.67, 8.94, 8.22], [0.71, 9.33, 9.57], [4.04, 5.55, 8.19], [7.08, 2.82, 5.67], [1.47, 6.47, 4.19], [1.32, 9.91, 7.4], [2.64, 5.57, 10.09], [8.69, 1.04, 6.24], [8.05, 0.92, 2.28], [0.03, 7.75, 7.71], [10.0, 0.85, 3.83], [6.76, 7.43, 4.21], [1.08, 3.08, 3.5], [5.06, 9.64, 0.58], [9.95, 1.25, 0.53], [6.07, 6.57, 8.52], [7.85, 5.04, 5.06], [7.34, 4.05, 1.0], [3.77, 6.05, 2.12], [1.65, 8.12, 5.78], [9.9, 9.29, 5.59], [3.43, 2.89, 2.56], [10.16, 6.07, 6.12], [4.17, 7.58, 10.05], [3.85, 7.18, 4.44], [1.81, 1.29, 9.43], [0.68, 1.94, 6.08], [7.74, 1.9, 0.03], [5.61, 0.98, 9.08], [3.85, 8.38, 2.44], [2.6, 9.62, 0.85], [2.72, 6.22, 6.35], [5.45, 7.07, 6.28], [9.57, 7.61, 0.26], [3.69, 8.93, 6.51], [6.06, 1.3, 3.94], [5.42, 9.16, 4.74], [9.8, 5.04, 3.67], [7.24, 3.28, 3.28], [1.15, 3.11, 8.03], [3.24, 3.39, 9.02], [7.98, 8.02, 8.74], [3.92, 0.51, 2.96]], "Ga": [[1.64, 1.18, 2.18], [7.92, 9.61, 0.39], [9.58, 5.22, 0.97], [5.56, 3.24, 9.63], [1.65, 5.03, 2.18]]}}, "density": {"method": "The volume that VASP's r²SCAN gave after the learned potential's quench.", "known_error": "Against 31 measured amorphous metals it was 3% high on average, and its root-mean-square error in a change was 9%.", "g_per_cm3": 8.6}}